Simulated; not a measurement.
{"formula": "Bi5CuS8", "space_group": "F-43m", "property": "relaxed structure and formation energy", "method": {"name": "r²SCAN+rVV10", "program": "dft"}, "notes": ["A learned potential took the relaxation's first steps, and DFT finished it. No distortion of lower symmetry was looked for, except any that an order of spins or orbitals brings, so the crystal may be unstable against one.", "The values with spin–orbit coupling rest on a further run, with no atom moved. All the others leave it out. In our tests on four compounds of Pb, formation energies lay 0.12 eV per atom below measured enthalpies on average without the coupling, and 0.03 below with it.", "The hull is built from a list of measured and predicted phases of these elements, in the same method. Most of those were relaxed by a learned potential and then loosely by DFT, which in a few left the potential's cell as it was.", "In our tests the cohesive energies of 22 transition metals missed by 0.4 eV per atom on average, and a compound carries its elements' errors in proportion.", "Without spin–orbit coupling, which lowers free atoms of Tl, Pb, Bi and Po, the cohesive energy is too high.", "A label such as Bi1 counts that element's sites, in the structure's order.", "The formation energy is relative to rhombohedral Bi, fcc Cu and orthorhombic S₈.", "r²SCAN+rVV10 puts Cu's and Ag's filled d levels too high, so such a compound's gap is typically 0.6 to 1.1 eV too narrow, and can close.", "With spin–orbit coupling a gap in r²SCAN+rVV10 is usually too narrow, so it needn't be nearer the real one than the gap without."], "values": {"formation_energy_eV_per_atom": -0.339, "energy_above_hull_meV_per_atom": 91, "cohesive_energy_eV_per_atom": 3.3, "band_gap_eV": 1.24, "gap_is_direct": false, "least_direct_gap_eV": 1.36, "density_g_per_cm3": 6.14, "volume_Å3_per_atom": 26.37, "magnetic_order": "none", "formation_energy_with_spin_orbit_eV_per_atom": -0.226, "band_gap_with_spin_orbit_eV": 0.92, "least_direct_gap_with_spin_orbit_eV": 1.08, "dimensions_of_bonding": 3, "is_polar": false, "nearest_neighbours_Å": {"Cu–S": 2.39, "Bi–S": 2.65}, "neighbours": {"Bi1": "4 S at 2.65 Å [BiS₄ tetrahedron]", "Bi2": "6 S (3 at 2.82 and 3 at 2.83 Å) [BiS₆ octahedron, angles 83 to 94°]", "Cu": "4 S at 2.39 Å [CuS₄ tetrahedron]", "S1": "1 Cu at 2.39 Å and 3 Bi at 2.83 Å", "S2": "4 Bi (1 at 2.65 and 3 at 2.82 Å)"}, "shortest_distances_of_other_pairs_Å": {"Bi–Bi": 3.84}, "lowest_mixture_of_other_formulas": [{"formula": "Bi2S3", "space_group": "Pnma", "share_of_atoms": 0.714, "formation_energy_eV_per_atom": -0.454, "structure_is_from": "the Materials Project"}, {"formula": "BiCuS2", "space_group": "Pnma", "share_of_atoms": 0.286, "formation_energy_eV_per_atom": -0.37, "structure_is_from": "the Materials Project"}], "energy_above_that_mixture_meV_per_atom": 91}, "structure": {"cell": {"a": 11.387}, "sites": [["Bi", "4a", 0, 0, 0], ["Bi", "16e", 0.6191, 0.6191, 0.6191], ["Cu", "4c", 0.25, 0.25, 0.25], ["S", "16e", 0.3711, 0.3711, 0.3711], ["S", "16e", 0.8657, 0.8657, 0.8657]], "relaxed_in": "r²SCAN+rVV10", "before_relaxation": {"source": "a calculated one from the Alexandria database", "space_group": "F-43m", "cell": {"a": 11.509}, "sites": [["Bi", "4a", 0, 0, 0], ["Bi", "16e", 0.6192, 0.6192, 0.6192], ["Cu", "4c", 0.25, 0.25, 0.25], ["S", "16e", 0.372, 0.372, 0.372], ["S", "16e", 0.8657, 0.8657, 0.8657]]}}, "notes_on_the_results": {"notes": ["Through its 4 S, Bi1 shares corners with 12 Bi (Bi–S–Bi 120°). Through its 6 S, Bi2 shares edges with 6 Bi, and corners with 3 Bi (Bi–S–Bi 120°) and 3 Cu. Through its 4 S, Cu shares corners with 12 Bi.", "Another structure of this formula, one from the Materials Project in space group C2, lies 80 meV per atom below the crystal. That structure has a formation energy of −0.420 eV per atom and 24.2 Å³ per atom, and is listed with 14 atoms in its primitive cell. On its own mesh of k-points, that structure's gap is 0.5 eV in r²SCAN+rVV10 (a full calculation, which looks between those k-points, may find it up to 1 eV narrower, or closed).", "No moments survive from a start with parallel spins.", "The band gap is indirect, from a point near k = (0.52, 0.35, 0) to L. At their nearest, the two edges' k-points lie 0.29 Å⁻¹ apart. The least direct gap lies at L. Here k is in the reciprocal axes of the conventional cell."], "on_the_method": {"known_error": "On compounds with a large volume per atom in our tests, it missed measured formation enthalpies by 0.06 eV per atom and volumes by 1.7% on average. Its competing phases and elements may have used any of our builds. Put on one zero, their energies agreed within 0.13 meV per atom in nine of ten, but about one magnetic run in fifty ended in another state."}}, "run_times": {"relaxation_and_ground_state": ["The learned potential PET-MAD, first guess at the structure, which DFT may not use (14 atoms): 9 s on 4 vCPUs (Intel Xeon).", "r²SCAN+rVV10 single point, 3 runs (14 atoms): from 7 s (16 k-points) to 14 s (3×3×3 k-mesh, spin-polarised) on 4 vCPUs (AMD EPYC), summing to 32 s.", "r²SCAN+rVV10 relaxation (14 atoms, 3×3×3 k-mesh, 6 steps): 11 s on 4 vCPUs (AMD EPYC).", "r²SCAN+rVV10 single point with band energies, 3 runs (14 atoms, 3×3×3 k-mesh): from 16 s (bands at 18 k-points) to 20 s (bands at 15 k-points) on 4 vCPUs (AMD EPYC), summing to 54 s.", "r²SCAN+rVV10+SOC single point with band energies, 2 runs (14 atoms, 16 k-points): 11 s (bands at 9 k-points) and 13 s (with a search for the band edges over many further k-points) on 16 vCPUs (AMD EPYC).", "Together these used 13 vCPU-minutes."]}}